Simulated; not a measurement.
{"formula": "Ag2Ga2TeSe3", "space_group": "C2", "property": "point defect", "of": {"defect": "interstitial H"}, "method": {"name": "HSE06 supercell at one k-point, with the atoms held where r²SCAN+rVV10 left them after a search in PBEsol, and corrected for its size", "program": "VASP 6.6.1, with our DFT code for the band gap and the permittivities, and pydefect 0.10.1 for the correction", "known_error": "Hydrogen's levels were 0.09 eV from measured ones on average in eight semiconductors."}, "notes": ["Charges from +1 to −1 were calculated, in a supercell of 48 atoms whose images lie 11.1 Å apart. There, at one mean-value k-point, away from Γ, VASP relaxed 14 defect structures with PBEsol, and then, with r²SCAN+rVV10, the best at each charge that the defect held. A relaxation stops, often at its first step in the second functional, once it is predicted to gain under 4 meV more in the first or 8 meV in the second, and that gain is counted. One that runs out of steps may have up to 50 meV left. The size correction (after Kumagai and Oba) uses a static permittivity of 10.8 to 11.1 by axis.", "Only its likeliest places were calculated, so a lower one may have been missed. Only the nearest neighbours are listed, so longer bonds may be left out.", "The remaining notes are on the crystal's structure and ground state.", "r²SCAN+rVV10 puts Cu's and Ag's filled d levels too high, so such a compound's gap is typically 0.6 to 1.1 eV too narrow, and can close."], "structure": {"cell": {"a": 12.629, "b": 6.01, "c": 6.144, "beta": 117.71}, "sites": [["Ag", "4c", 0.1343, 0, 0.8754], ["Ga", "4c", 0.1276, 0.4748, 0.3867], ["Te", "2a", 0, 0.7146, 0], ["Se", "2b", 0, 0.2561, 0.5], ["Se", "4c", 0.251, 0.2306, 0.286]], "relaxed_in": "r²SCAN+rVV10", "starting_structure": "a calculated one from the Materials Project"}, "values": {"host_band_gap_eV": 1.37, "stable_charges": [1, -1], "transition_levels": [{"charges": "+1/-1", "above_valence_band_eV": 1.13, "below_conduction_band_eV": 0.23}]}, "ground_state": {"method": "r²SCAN+rVV10", "program": "our DFT code", "energy_above_hull_meV_per_atom": 12, "magnetic_order": "none"}, "notes_on_the_results": {"notes": ["VASP then ran HSE06 on three of the defect's structures and on the perfect cell, with the atoms held. Those are the states that were stable in r²SCAN or might become so, and the hybrid hasn't tested any other charge. The valence-band top is the perfect cell's highest level, moved by r²SCAN's step from its k-point to the true top, and the gap of 1.4 eV is HSE06's by our DFT code. These values leave out spin–orbit coupling, which narrows the ground state's gap by 0.07 eV.", "As the Fermi level rises through the gap, the defect's charge goes from +1 to −1. (+1/−1) lies 1.13 eV above the valence-band top and 0.23 eV below the conduction-band bottom. It takes more than one electron at once (negative U), and there the charge 0 lies 0.22 eV higher by a hydrogen-like estimate.", "Counting from the valence-band top, the study from r²SCAN+rVV10's energies, in the same gap, has (+1/−1) at 0.99 eV.", "At a charge of +1, it has 1 Se at 1.50 Å. At a charge of −1, it has 1 Ga at 1.57 Å, and one Ga atom has moved 0.8 Å towards it."]}, "run_times": {"this_property": ["Our DFT code, r²SCAN single point, 2 runs (8 atoms): 11 s (48 k-points) and 19 s (200 k-points) on 4 vCPUs.", "Our DFT code, r²SCAN single point with band energies, 3 runs (8 atoms): from 8 s (120 k-points, bands at 5 k-points) to 81 s (120 k-points, bands at 194 k-points) on 4 vCPUs, summing to 1.7 min.", "Our DFT code, HSE06 single point with band energies (8 atoms, 75 k-points, bands at 2 k-points): 1.7 min on 16 vCPUs (AMD EPYC).", "Our DFT code, r²SCAN DFPT Γ-point phonons, permittivity and Born charges with their ground state (8 atoms, 120 k-points, 7×7×7 k-mesh for the density and further k-points of its own for the field's response): 2.9 min on 16 vCPUs (AMD EPYC).", "pydefect, finite-size charge corrections, 17 runs: 1 to 3 s each on 4 vCPUs, summing to 35 s.", "Its runs, timed or not, include those on the perfect crystal, and the semilocal search for the defect's structures."]}}